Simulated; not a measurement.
{"formula": "Ba2Sr8In", "space_group": "C2/m", "property": "Bader charges", "method": {"name": "r²SCAN, with Bader's analysis of the density", "program": "our DFT code", "known_error": "In our tests on over 100 crystals, our DFT code's and VASP's mean charges of an element differed by 0.01 e in the median, and by about 0.3 e at most, in perchlorates, where our DFT code's match a calculation with all the electrons."}, "notes": ["Sites are numbered by element in the order of the structure's list, and are given only where an element's atoms differ by 0.05 e or more.", "A Bader charge is not an oxidation state: in a salt it's usually smaller, and in an alloy it also counts how the atoms share the space.", "Our own script averages the atoms' charges, and gives any maximum of the density on a bond between two like atoms of a non-metal or metalloid to those atoms."], "caution": "Some of these results are doubtful; see the notes after them.", "structure": {"cell": {"a": 23.092, "b": 6.628, "c": 7.621, "beta": 86.98}, "sites": [["Ba", "4i", 0.3439, 0, 0.8082], ["Sr", "4i", 0.0742, 0, 0.3725], ["Sr", "4i", 0.1475, 0, 0.8521], ["Sr", "4i", 0.2599, 0, 0.3291], ["Sr", "4i", 0.46, 0, 0.2502], ["In", "2a", 0, 0, 0]], "relaxed_in": "r²SCAN", "starting_structure": "a calculated one from the Alexandria database"}, "values": {"mean_charges_e": null}, "ground_state": {"method": "r²SCAN", "program": "our DFT code", "energy_above_hull_meV_per_atom": 59, "magnetic_order": "ferromagnetic", "kind_of_order_is_decided_in_this_method": false}, "notes_on_the_results": {"notes": ["A run for this analysis departs from the ground state's: a moment differs by 0.97 μB. So one of the two isn't converged, or they are in different states. For that reason its figures, which follow, don't count as the crystal's values.", "Bader charges, in e, as each element's mean: Sr +0.40 and In −2.75.", "The density has maxima away from the nuclei, whose 0.98 electrons per formula unit belong to no atom.", "Some are so faint that a small change of the density could remove them. Ba has +0.27 e with them and about +0.11 without, so its charge is not settled.", "Where an element's atoms differ, their charges by site are: Sr1 +0.08, Sr2 +0.64, Sr3 +0.22 and Sr4 +0.65.", "The atoms' regions have mean volumes, in Å³, of: Ba 54.2, Sr 46.2 and In 82.0. They leave out 4% of the cell, where the density is under 0.001 electrons per bohr³ or belongs to no atom.", "The remaining notes are on the crystal's structure and ground state.", "The crystal's relaxation moved far from the starting structure.", "The magnetic order is undecided, since the lowest states are too close to rank with confidence. DFT often gives a metal weak moments that the real one lacks, so this one's may not be real."]}, "run_times": {"this_property": ["Our DFT code, r²SCAN single point with Bader charges, 2 runs (11 atoms, 196 k-points, spin-polarised): 5.8 to 8.9 min each on 16 vCPUs (AMD EPYC)."]}}